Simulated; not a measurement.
{"formula": "BaTi4O6", "space_group": "Pmm2", "property": "magnetic ordering temperature, exchange couplings and magnons", "method": {"name": "r²SCAN linear response, with a classical Monte Carlo", "program": "The DFT code and UppASD 6.0.2", "known_error": "On insulators it came within a fifth of the measured ordering temperature for 10 of 16 in our first test, but within a quarter for only 3 of 11 in a second, where it gave 0.5 to 5 times the measured one."}, "notes": ["The spins are turned slightly, with all the electrons free to relax, and the energy is mapped on E = −Σ J e·e over pairs of unit vectors, so a positive J favours parallel spins.", "The response is on a k-mesh of 324 points, with 232 empty bands and a smearing of 0.1 eV.", "The response leaves out the U with which the crystal was relaxed.", "The Curie–Weiss temperature is much rougher than an ordering temperature, and can have the wrong sign where couplings compete.", "An element's sites are numbered as they come in the structure.", "The remaining notes are on the crystal's structure and ground state.", "r²SCAN+U can choose the wrong magnetic order, or give one to a crystal that really has none.", "A U can give moments to a compound with one d electron that really has none, as it does the metal SrVO₃, and VO₂, whose ions really pair.", "With a U, an order of the d orbitals can distort a crystal far more than it really does."], "caution": "Some of these results are doubtful; see the notes after them.", "values": {"neel_temperature_K": null}, "structure": {"cell": {"a": 4.059, "b": 8.228, "c": 4.019}, "sites": [["Ba", "1a", 0, 0, 0], ["Ti", "1b", 0, 0.5, 0.4968], ["Ti", "1d", 0.5, 0.5, 0.9975], ["Ti", "2h", 0.5, 0.2378, 0.498], ["O", "1b", 0, 0.5, 0.9982], ["O", "1c", 0.5, 0, 0.5068], ["O", "2g", 0, 0.2497, 0.5025], ["O", "2h", 0.5, 0.2496, 0.0051]], "relaxed_in": "r²SCAN+U (U = 1.4 eV on Ti)", "starting_structure": "a calculated one from the Alexandria database"}, "ground_state": {"method": "r²SCAN+U", "program": "dft", "energy_above_hull_meV_per_atom": 62, "magnetic_order": "antiferromagnetic"}, "notes_on_the_results": {"notes": ["Since this calculation closes the gap, none of the figures below is given as a value.", "In this calculation it is a metal, although the ground state has a gap, so what follows are a metal's couplings and may be far from the insulator's. Its spins are Ti1 0.45 μB, with what they induce around them. The moment on Ti3 (0.16 μB) counts as induced, and not as a spin.", "The chief couplings in meV, each with the first atom's number of such neighbours and how their spins lie: Ti1–Ti1 −8.8 (2 at 4.02 Å, opposed), +26.3 (2 at 4.06 Å, parallel), −4.6 (4 at 5.71 Å, opposed), +2.3 (2 at 8.12 Å, parallel), −1.1 (4 at 9.17 Å, opposed).", "All of one atom's couplings add up to: Ti1 +99.6 meV. In such a sum each counts as positive where it favours this order. The model fades them out between 7 and 14 Å, and each sum is of the faded ones, though the chief couplings are given whole. In the model, parallel spins lie 40 meV per spin above this order, with the structure held.", "In the model this order is stable against every small turn, so no spiral, canting or other order lies lower.", "In a classical Monte Carlo (UppASD) it orders at 256 K, against 385 K in mean field. Moments this small change their size as they turn, which the model leaves out, so the temperatures may be wrong by a factor of two or more. The Curie–Weiss temperature is +73 K.", "Magnons, by UppASD's linear spin-wave theory without anisotropy: their band is 665 meV wide, and long waves travel at 170 km/s in the fastest direction and 79 in the slowest. The higher magnons would be broadened by the electrons' spin flips. The model holds these small moments at a fixed size, so its magnons may be far off.", "The remaining notes are on the crystal's structure and ground state.", "The crystal's structure is within 0.1 Å of space group P4/mmm.", "The crystal's relaxation began in space group P4/mmm with 11 atoms in the primitive cell, and didn't keep that symmetry.", "The lowest calculated mixture of competing phases rests on the fitted energy of Ti, with which that metal's compounds are usually off by 0.1 eV for each of its atoms, and seldom by over 0.3. Alloys and other metal-rich compounds of Ti are left out in r²SCAN+U, and one of them might lower the mixture.", "Against the structure on which the magnetic orders were first compared, the lowest one's relaxation strains the crystal by up to 1.2%."]}, "run_times": {"this_property": ["r²SCAN single point (22 atoms, 60 k-points, spin-polarised, light settings): 68 s on 4 vCPUs (AMD EPYC).", "r²SCAN single point with exchange couplings (22 atoms, 324 k-points, spin-polarised): 21 min on 32 vCPUs (AMD EPYC).", "UppASD, classical Heisenberg Monte Carlo temperature scan with the model's ground state and spin waves (2 spins and 78 couplings per cell, supercells of some thousands of spins): 23 s on 16 vCPUs (AMD EPYC).", "Together these used 12 vCPU-hours."]}}